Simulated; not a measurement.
{"formula": "C4H14MnN8O6", "space_group": "P-1", "property": "magnetic ordering temperature, exchange couplings and magnons", "method": {"name": "r²SCAN+rVV10 fit to collinear orders' energies, with a classical Monte Carlo", "program": "The DFT code and UppASD 6.0.2", "known_error": "On insulators in our tests, it came within a quarter of the measured ordering temperature for 8 of 17, and was mostly too high."}, "notes": ["These values belong to the calculated collinear order, which may well not be the real one, and another order would have others.", "The couplings are from the energies of collinear orders, with the relaxed crystal held. 14 runs were made, in cells of up to 66 atoms. The k-meshes have 32 to 40 points.", "The model leaves out anisotropy, which can hold a collinear order against a small gain.", "The Curie–Weiss temperature is much rougher than an ordering temperature, and can have the wrong sign where couplings compete.", "A coupling's neighbours are the number of such pairs that an atom of its first site has, on average.", "With the same couplings, quantum spins S would have mean-field and Curie–Weiss temperatures (S + 1)/S times as large as these classical ones.", "For Cr, Mn, Fe and Ni, r²SCAN's couplings are about 1.2 to 2.2 times too strong (judging by Alaei et al., arXiv:2504.15764). Classical spins order too low, which partly hides that in the temperature.", "The remaining notes are on the crystal's structure and ground state.", "Without a U, the gap in r²SCAN+rVV10 of a compound with moments on an open d shell can be several times too narrow.", "r²SCAN+rVV10 can choose the wrong magnetic order, or give one to a crystal that really has none."], "caution": "Some of these results are doubtful; see the notes after them.", "structure": {"cell": {"a": 6.214, "b": 7.186, "c": 7.881, "alpha": 71.02, "beta": 74.94, "gamma": 69.89}, "sites": [["Mn", "1a", 0, 0, 0], ["C", "2i", 0.1387, 0.7059, 0.3706], ["C", "2i", 0.208, 0.1317, 0.555], ["O", "2i", 0.1432, 0.1863, 0.069], ["O", "2i", 0.3572, 0.7915, 0.9362], ["O", "2i", 0.3315, 0.4672, 0.8327], ["N", "2i", 0.0473, 0.1672, 0.7042], ["N", "2i", 0.0989, 0.6667, 0.5517], ["N", "2i", 0.1232, 0.2295, 0.3997], ["N", "2i", 0.4294, 0.0067, 0.5737], ["H", "2i", 0.1466, 0.1966, 0.1912], ["H", "2i", 0.1893, 0.304, 0.9783], ["H", "2i", 0.3049, 0.6398, 0.2959], ["H", "2i", 0.2541, 0.5312, 0.7219], ["H", "2i", 0.3211, 0.5833, 0.8764], ["H", "2i", 0.4703, 0.7364, 0.0187], ["H", "2i", 0.4307, 0.8609, 0.8162]], "relaxed_in": "r²SCAN+rVV10", "starting_structure": "a measured one from the Crystallography Open Database"}, "values": {"curie_temperature_K": null, "mean_field_temperature_K": null, "curie_weiss_temperature_K": -3.9, "model_keeps_the_order": false, "magnon_bandwidth_meV": null, "mean_spins_with_what_they_induce_μB": {"Mn": 5.0}, "chief_couplings": [{"pair": "Mn–Mn", "distance_Å": 6.21, "neighbours": 2, "J_meV": -0.09}, {"pair": "Mn–Mn", "distance_Å": 7.19, "neighbours": 2, "J_meV": -0.01}, {"pair": "Mn–Mn", "distance_Å": 7.88, "neighbours": 2, "J_meV": -0.32}, {"pair": "Mn–Mn", "distance_Å": 8.68, "neighbours": 2, "J_meV": -0.09}]}, "ground_state": {"method": "r²SCAN+rVV10", "program": "dft", "energy_above_hull_meV_per_atom": 185, "magnetic_order": "ferromagnetic", "kind_of_order_is_decided_in_this_method": false}, "notes_on_the_results": {"notes": ["They are fitted to E = −Σ J e·e over pairs of unit vectors, so a positive J favours parallel spins. There are 6 couplings, out to 8.8 Å, which take in those of longer bonds. Of the couplings, 2 are too small to tell from none, and taken as none. The fit misses the energies by 0.01 meV per spin, where those energies span 0.85 meV per spin. One of the orders lies 0.84 meV per spin below the calculated order.", "All of one atom's couplings add up to: Mn −1.02 meV.", "Cooled in UppASD, the model ends in a spiral or canted state, 0.85 meV per spin below this order. In that state the Mn–Mn pairs at 6.21 Å that are parallel in this order have a mean cosine of −0.17, and the Mn–Mn pairs at 7.88 Å that are parallel in this order have a mean cosine of −0.97.", "In a classical Monte Carlo (UppASD) the cooled state orders at 0.65 K, against 2.6 K in mean field. Since that state isn't the collinear order that was calculated, neither of its temperatures is given as a value. In one direction the order has next to no stiffness, so the Monte Carlo's figure depends much on the shape of the sample that was simulated, and isn't given as a value.", "The remaining notes are on the crystal's structure and ground state.", "The magnetic order is undecided, since the lowest states are too close to rank with confidence.", "The gap depends on the order: in r²SCAN+rVV10 and on the same k-points, another state, with opposed spins and no net moment, has a gap that is 0.08 eV wider."]}, "run_times": {"this_property": ["r²SCAN+rVV10 single point, 14 runs (66 atoms, spin-polarised): from 19 s (36 k-points) to 32 s (40 k-points) on 16 vCPUs (AMD EPYC), summing to 5.9 min.", "UppASD, classical Heisenberg Monte Carlo temperature scan with the model's ground state (1 spin and 4 couplings per cell, supercells of some thousands of spins): 37 s on 16 vCPUs (AMD EPYC).", "Together these used 1.7 vCPU-hours."]}}